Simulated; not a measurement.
{"formula": "KBaB5O9", "space_group": "P2_1/c", "property": "the band gap in LAK, TASK, mTASK or HLE17, semilocal stand-ins for a hybrid", "method": {"name": "a meta-GGA made for gaps, starting from the crystal as relaxed in r²SCAN", "program": "VASP 6.6.1", "settings": {"functional": "LAK"}, "run_in": "LAK", "in_general": "Each meta-GGA is self-consistent on the ground state's structure and magnetic order, without spin–orbit coupling. Against measured gaps, our mean signed errors for s–p semiconductors and for insulators over 4.5 eV were: TASK +0.1 and −0.5 eV, mTASK +0.4 and +0.5, LAK −0.2 and −2.4, HLE17 −0.3 and −1.7, and r²SCAN −0.6 and −2.5. All were low for oxides with empty d shells, and TASK averaged −0.7 in oxides and fluorides. VASP gives the levels, and our own scripts find the band edges. Any check in GPAW calls Libxc through a wrapper of our own for LAK and HLE17, and makes some of its PAW files afresh."}, "structure": {"cell": {"a": 6.69, "b": 14.509, "c": 8.482, "beta": 104.49}, "sites": [["K", "4e", 0.0335, 0.0856, 0.3411], ["Ba", "4e", 0.4079, 0.7273, 0.4442], ["B", "4e", 0.0457, 0.1537, 0.8599], ["B", "4e", 0.0847, 0.2443, 0.6185], ["B", "4e", 0.2968, 0.5617, 0.729], ["B", "4e", 0.3313, 0.1155, 0.7288], ["B", "4e", 0.42, 0.548, 0.1739], ["O", "4e", 0.0078, 0.1848, 0.0156], ["O", "4e", 0.0147, 0.7305, 0.7604], ["O", "4e", 0.0912, 0.5744, 0.6964], ["O", "4e", 0.2456, 0.1891, 0.6038], ["O", "4e", 0.2595, 0.1299, 0.8733], ["O", "4e", 0.2828, 0.0256, 0.6529], ["O", "4e", 0.361, 0.6356, 0.1486], ["O", "4e", 0.3691, 0.0264, 0.2698], ["O", "4e", 0.4372, 0.6313, 0.7273]], "relaxed_in": "r²SCAN", "starting_structure": "a measured one from the Crystallography Open Database"}, "values": {"band_gap_in_LAK_in_eV": 5.28, "excess_of_the_least_direct_gap_over_the_band_gap_in_LAK_in_eV": 0.02}, "notes_on_the_results": {"notes": ["Band gap in LAK, by VASP, on the structure that r²SCAN gave: 5.28 eV, indirect, from a point near k = (0.27, 0, 0.14) to Γ. The least direct gap is 5.30 eV, at Γ. Here k is in the reciprocal axes of the conventional cell.", "Band gap in r²SCAN itself, by our DFT code in the ground state: 5.62 eV, indirect, from a point near k = (0.26, 0, 0.13) to Γ."]}, "run_times": {"this_calculation": ["VASP, LAK ground state and band-edge search (64 atoms, 12 k-points): 49 min on 16 vCPUs (Intel Xeon)."]}}